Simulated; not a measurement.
{"formula": "BiCrO4F", "space_group": "C2/m", "property": "effective masses", "method": {"name": "r²SCAN without spin–orbit coupling or phonons, as the bare bands' conductivity masses, averaged over each edge's carriers at 300 K", "program": "The DFT code and BoltzTraP2 26.3.1", "known_error": "In our tests against HSE06 with spin–orbit coupling, r²SCAN's mean masses were 8% off for the electrons of 12 semiconductors and 13% off for the holes of nine, which were mostly too light."}, "notes": ["A carrier's mass is the harmonic mean over directions.", "The distance to the next band is the least at one k-point, among the states within 0.1 eV of the edge.", "Spin–orbit coupling on its heavy atoms can change the masses markedly.", "Coordinates of k are in the reciprocal axes of the conventional cell."], "structure": {"cell": {"a": 9.503, "b": 7.255, "c": 6.776, "beta": 106.58}, "sites": [["Bi", "4i", 0.2037, 0, 0.1262], ["Cr", "4i", 0.3495, 0, 0.7166], ["O", "4i", 0.2476, 0, 0.4778], ["O", "4i", 0.4801, 0, 0.2741], ["O", "8j", 0.1885, 0.3193, 0.1558], ["F", "4i", 0.0143, 0, 0.8213]], "relaxed_in": "r²SCAN", "starting_structure": "a calculated one from the Alexandria database"}, "values": {"electron_mass_mₑ": 2.6, "electron_masses_by_direction_mₑ": {"at 6° from [10−1]": 1.5, "along b": 4.0, "at 24° from the normal to the ab plane": 4.3}, "electron_density_of_states_mass_mₑ": 3.1, "effective_density_of_conduction_states_at_300_K_per_cm3": 1.4e+20, "conduction_bottom_at": "zone-boundary point k = (1, 0, −0.5)", "distance_to_the_next_conduction_band_eV": 0.38, "hole_mass_mₑ": 2.6, "hole_masses_by_direction_mₑ": {"at 7° from [101]": 1.2, "at 12° from [10−1]": 4.3, "along b": 8.0}, "hole_density_of_states_mass_mₑ": 4.6, "effective_density_of_valence_states_at_300_K_per_cm3": 2.5e+20, "valence_top_at": "near k = (0.37, 0, 0.24)", "distance_to_the_next_valence_band_eV": 0.34}, "ground_state": {"method": "r²SCAN", "program": "dft", "energy_above_hull_meV_per_atom": 0, "magnetic_order": "none"}, "notes_on_the_results": {"notes": ["The remaining notes are on the crystal's structure and ground state.", "Without spin–orbit coupling, a wide gap in r²SCAN of an oxide of Bi is typically within about 10% of the measured edge of absorption."]}, "run_times": {"this_property": ["r²SCAN single point with band energies, 5 runs (14 atoms, 48 k-points): from 10 s (bands at 218 k-points) to 19 s (bands at 320 k-points) on 16 vCPUs (AMD EPYC), summing to 66 s.", "r²SCAN single point with band energies (14 atoms, 48 k-points, bands at 1 k-point): 7 s on 4 vCPUs (AMD EPYC).", "BoltzTraP2, band interpolation and Boltzmann transport (14 atoms, 6 bands, 533 irreducible k-points): 6 s on 4 vCPUs (AMD EPYC).", "Together these used 18 vCPU-minutes."]}}